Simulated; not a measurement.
{"formula": "MnNiSi", "space_group": "Pnma", "property": "magnetic moments under pressure", "method": {"name": "r²SCAN, from cells of slightly less and more volume with the shape and atoms relaxed, at 0 K", "program": "dft", "known_error": "In our tests of r²SCAN on three strongly magnetic metals, the net moment's fall with pressure was within 12% of the measured one in two of them, but three times too small in YFe₂, and in 29 crystals whose d ln m/d ln V was 1 or more, another meta-GGA found no magnetic order in half, and typically differed by a factor of two in the rest."}, "notes": ["r²SCAN can give V, Cr or Mn moments that are too large, or that the real metal lacks, and may then make it far too soft. In one test, on ten metals in which a third or more of the atoms were of those elements and had at least 1 μB, three bulk moduli were 24 to 43% below the measured ones, and the rest within 18%.", "The remaining notes are on the crystal's structure and ground state.", "r²SCAN can give a metal moments that are too large, or that the real one lacks, and can choose the wrong order.", "r²SCAN's large moments on Mn made several metals' volumes over 5% too large in our tests."], "values": {"log_moment_slope_with_log_volume": 0.7, "hydrostatic_bulk_modulus_GPa": 156}, "structure": {"cell": {"a": 5.934, "b": 3.532, "c": 6.852}, "sites": [["Mn", "4c", 0.0291, 0.25, 0.1714], ["Ni", "4c", 0.1412, 0.25, 0.5602], ["Si", "4c", 0.2629, 0.25, 0.8709]], "relaxed_in": "r²SCAN", "starting_structure": "a calculated one from the Materials Project"}, "ground_state": {"method": "r²SCAN", "program": "dft", "energy_above_hull_meV_per_atom": 0, "magnetic_order": "ferromagnetic"}, "notes_on_the_results": {"notes": ["With 2% less and more volume (steps of 0.02 in ln V), and the shape and atoms relaxed, in the same magnetic order, the pressure changes by +3.30 and −2.94 GPa, which is a bulk modulus of 156 GPa. Each 1% of volume changes a by 0.44%, b by 0.30% and c by 0.26%.", "The integral of the spin density's size, which is 1.26 μB per atom, changes by −1.34% when squeezed and by +1.45% when stretched, so d ln m/d ln V is 0.70. The net moment changes by −0.028 and +0.033 μB per formula unit."]}, "run_times": {"this_property": ["r²SCAN relaxation in a fixed cell, 6 runs (12 atoms, 600 k-points, spin-polarised): from 23 s (2 steps) to 34 s (4 steps) on 16 vCPUs (AMD EPYC), summing to 2.9 min."]}}